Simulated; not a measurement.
{"fragment": "NH2NH", "formula": "H3N2", "covered_by": "cymene*, 1 in the cell, or 0.6 a nm²", "abbreviations": {"cymene": "p-cymene, C10H14"}, "face": "Ru(10-15)", "about": "Part of a network of reactions for the thermal atomic layer deposition of Ru on itself. The slab was cut from the crystal at rev-vdW-DF2's lattice (a = 2.711, c = 4.276 Å), and is 7.2 Å thick, with its lowest 50% of atoms held. It has narrow (0001) terraces, between steps of both close-packed sorts. In rev-vdW-DF2's tests of this slab with Cl, CO and an adatom, a finer k-mesh than the energies' moved an energy of adsorption by up to 0.01 eV (0.6%), a wider cell (where the site was the same) by 0.01 eV (0.6%), and more held layers by 0.13 eV (7.0%), where the percentages are of those energies' mean size.", "method": "Plane-wave PAW DFT in our DFT code. rev-vdW-DF2 made the structures and vibrations, from starts that learned potentials proposed, and r²SCAN+rVV10, optB88-vdW and RPBE are single points on those structures. optB88-vdW is close kin to rev-vdW-DF2, so their agreement shows little. RPBE has no dispersion, so it binds large fragments too weakly, to the slab and to each other. A star marks what is adsorbed. Energies are electronic, with no zero-point energy unless they say so. PET-MAD ran with D3 dispersion. The slab is Ru100, with its lowest 50 atoms held, in a cell of 1.69 nm² by 25 Å, with a dipole correction. Its k-mesh is 2×2 shifted for structures and 2×2 shifted for energies, which are extrapolated from a Gaussian smearing of 0.2 eV. Each energy had a search for lower electronic states. rev-vdW-DF2's also tested for a magnet, and the other methods have spin only where it found one. In a bond or a structure the slab's atoms are marked (s) and the layer's (l), and z is from the slab's highest atom under the layer alone. Atoms count as bonded within 1.22 times the sum of their covalent radii plus 0.1 Å, and hollows of different stacking aren't told apart. Wavenumbers are with the slab held still, so by the reduced mass the stretch of a bond to one of its atoms is too low, by up to about half where that atom is much the lighter. The layer is held still too, so the stretch of a heavy atom's bond to one of its light atoms can be several times too low. The layer's copies are spectators, and whatever the equation names is added to them. Every structure has that same count, which stay whole on the slab but are arranged anew, and its energy is taken against the layer alone, as its own search arranged it, which needn't be the lowest way. What is added can squeeze the spectators into the rest of a small cell, which can cost more than on a wide face at this coverage. Only a metal atom that is added, bare or in a complex, may bond to spectators, and not if one of its ligands is their like. Any other bond to one counts as another species, and so as another step. Whether such a layer would form, or last at a process's temperature, isn't tested here.", "the_layer_alone_in_rev-vdW-DF2": {"copies_by_their_bonds": {"C to 1 Ru (×5); H to 1 Ru": 1}}, "known_errors": ["Against 9 binding energies of H, O and small molecules on Ru, Rh and Ir, derived from measurements, the mean absolute error was 0.33 eV (29% of the mean size) in rev-vdW-DF2, 0.49 (43%) in r²SCAN+rVV10, 0.33 (29%) in optB88-vdW and 0.29 (25%) in RPBE. In rev-vdW-DF2, all of them were too strong. RPBE's error is mostly that of NH₃ and two alkanes, which it binds too weakly or not at all. In rev-vdW-DF2, 7 differences between them of over 0.2 eV (0.61 on average) were 25% off, and 100% had the right sign. So rev-vdW-DF2 missed our pass mark (0.2 eV and 25%, with differences under 50% off and 85% right in sign). Trends between faces are barely tested. No measured case had a halogen, a precursor or a large ligand, or was on Mo or a compound.", "That check is of clean faces. Among spectators only two values were checked, water's binding among O on Ru and CO's barrier to burning among O on Rh (with 0.44 of a layer, against the measured 0.5), and the mean absolute error was 0.18 eV (20% of the mean size) in rev-vdW-DF2, 0.33 (37%) in r²SCAN+rVV10, 0.18 (21%) in optB88-vdW and 0.27 (30%) in RPBE. These are too few for a pass.", "A lower arrangement may exist. A fragment that is no step's reactant has seldom had such a start.", "Of 161 random states and tops on covered faces, a search twice as long from another seed found one lower by over 0.1 eV for 29 (18%), by 1.12 eV at most, and only a higher one for 25. It found one for 1 of the 2 that had none.", "In 14 random cases with no spin in the narrower cells, VASP's r²SCAN+rVV10 gave the saddles' heights over their two ends within 0.008 eV of this program's on average (1.0% of their mean size), and 0.04 eV at worst."], "search": "The learned potential PET-MAD relaxed 66 starts, and then 32 changes to the lowest. Some were set aside, as it bonded to a spectator (2 starts). Another learned potential relaxed the lowest again. DFT relaxed 4 of the proposed structures.", "reaction": "2 NH3(g) → NH2NH* + 1.5 H2(g)", "its_energy_eV": {"covered": {"rev-vdW-DF2": 0.27, "r²SCAN+rVV10": 0.27, "optB88-vdW": 0.3, "RPBE": 1.43, "range": "1.16 eV, 204% of their mean size (0.03 eV without RPBE)", "signs": "agree"}, "clean": {"rev-vdW-DF2": -0.06, "r²SCAN+rVV10": -0.06, "optB88-vdW": -0.03, "RPBE": 0.94}}, "rise_from_the_clean_face_eV": {"rev-vdW-DF2": 0.34, "r²SCAN+rVV10": 0.33, "optB88-vdW": 0.32, "RPBE": 0.49, "range": "0.17 eV, 46% of their mean size (0.02 eV without RPBE)", "signs": "agree"}, "in_rev-vdW-DF2": {"bonded": "N to 2 Ru; N to 1 Ru", "bonded_on_the_clean_face": "N to 2 Ru; N to 1 Ru", "bonds_to_the_slab_Å": {"N1–Ru(s)": [2.05, 2.17], "N3–Ru(s)": [2.25]}, "own_bonds_Å": {"N1–H2": 1.03, "N1–N3": 1.46, "N3–H4": 1.04, "N3–H5": 1.03}, "bader_charge_e": -0.32, "bader_charges_e": {"N1": -0.7, "H2": 0.36, "N3": -0.7, "H4": 0.37, "H5": 0.36}, "work_function_eV": {"the_layer_alone": 4.07, "with_it": 3.8}, "wavenumbers_cm-1": "186 213 326 358 494 567 665 851 1071 1198 1296 1505 3045 3301 3311", "to_the_nearest_spectators_Å": ["H2–H(l) 2.60"], "structure_Å": "N1 0.00 0.00 0.71; H2 -0.71 0.29 1.40; N3 0.74 -1.17 1.20; H4 0.17 -2.02 1.05; H5 0.94 -1.04 2.20; Ru(s) -0.66 0.03 -1.36; Ru(s) 1.40 1.20 -0.17; Ru(s) 2.57 -1.19 -0.11; H(l) -1.22 2.83 1.24"}, "notes": ["Some of the clean face's values are from a cell of another width."], "run_times": ["a search for a fragment's layers with the learned potential PET-MAD (220 atoms): 4,286 s on 16 vCPUs (AMD EPYC).", "anneals by molecular dynamics, and relaxations with a learned potential, and not DFT (124 atoms): 98 s on one shared H100.", "relaxations with a learned potential, and not DFT, 2 runs (124 to 129 atoms): 1 to 2 s each on one shared H100.", "rev-vdW-DF2 relaxation of a slab in our DFT code, 10 runs (124 to 129 atoms): 366 to 767 s each on 16 vCPUs (AMD EPYC, Intel Xeon).", "rev-vdW-DF2 single point on a slab in our DFT code, with a search for lower electronic states, 3 runs (124 to 129 atoms): 75 to 1,983 s each on 16 vCPUs (AMD EPYC, Intel Xeon).", "a search for a fragment's poses with the learned potential PET-MAD (105 atoms): 192 s on 16 vCPUs (Intel Xeon).", "a search for a fragment's poses among spectators with the learned potential PET-MAD (129 atoms): 613 s on 16 vCPUs (AMD EPYC).", "r²SCAN+rVV10 single point on a slab in our DFT code, with a search for lower electronic states, 2 runs (124 to 129 atoms): 306 to 368 s each on 16 vCPUs (AMD EPYC).", "optB88-vdW single point on a slab in our DFT code, with a search for lower electronic states, 2 runs (124 to 129 atoms): 65 to 158 s each on 16 vCPUs (AMD EPYC, Intel Xeon).", "RPBE single point on a slab in our DFT code, with a search for lower electronic states, 2 runs (124 to 129 atoms): 104 to 129 s each on 16 vCPUs (Intel Xeon).", "rev-vdW-DF2 force constants of an adsorbate by finite differences in our DFT code (129 atoms): 3,879 s on 16 vCPUs (Intel Xeon)."]}